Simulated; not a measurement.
{"material": "amorphous Ga₁O₁.₂₉N₀.₁₄ on monolayer MoTe₂", "family": "amorphous insulators on monolayer channels", "design": {"channel": "MoTe2", "host": "Ga", "guest": null, "share": 0.5, "nitrogen": 0.1}, "what": "band alignment of amorphous Ga₁O₁.₂₉N₀.₁₄ and monolayer MoTe₂, as the mean of 16 stacks", "method": "A stack is periodic, with one perfect trigonal prismatic sheet of 12 formula units between the two faces of a film of the insulator. The film was melted and quenched alone by the learned potential PET-MAD, with every mass set to 25 u, and four hydrogens on each face, which extra anions balance (two H₂O in an oxide). Restraints kept it within 21 Å, the anions apart, and each hydrogen on an anion near its face. That potential, with D3's dispersion, laid the sheet on the film and set the stack's height. Then r²SCAN+rVV10 relaxed its atoms for up to about eight steps at Γ, and r²SCAN at one other k-point lined up the sheet and the film's middle by the potentials at their atoms. The insulator's edges are medians over 6 cells of the glass alone, which PET-MAD quenched and r²SCAN relaxed. They are from PBE0 with 1/ε∞ of exact exchange, in one snapshot of PET-MAD's zero-point and 300 K vibrations. The sheet is cut from the 2H crystal, as r²SCAN+rVV10 relaxes that. Its edges are the free sheet's in HSE06, each moved as spin–orbit coupling moves r²SCAN's. The code is our DFT code, but for the crystal, the spin–orbit shifts and the glass's ε∞, which are VASP's. The optical permittivity is from r²SCAN in VASP.", "check_against_measurements": {"summary": "This method failed its check, against 20 barriers for holes by photoemission on MoS₂ and WS₂ of one or more layers. A change of insulator was 1.31 eV off (root mean square), where 0.5 was allowed and predicting no change gives 1.28. The values were 1.0 eV off, and the worst, one each of TiO₂ and ZnO, 2.5 eV. Three changes of channel on silica were 0.95 eV off, against 0.57. Six conduction edges by internal photoemission were from 0.4 eV too low to 1.4 eV too high. These figures are from before hydrogen was tethered to the anions in the melt. The channel's gap, which the barrier for electrons subtracts, is unchecked, as are the density, the permittivity and the bonds.", "properties": {}}, "caveats": ["The barriers rest on the dipoles of the film's faces, which the potential and the assumed amount of hydrogen set, and the standard errors leave that out. The potential feels no long-range field, and nothing keeps a film unpolarised. So a stack's barriers are for the film's middle, between faces whose own can differ by 2 eV. An insulator that is grown on a sheet may meet it quite differently, and its screening of the sheet's gap isn't included.", "A stack has a gap if r²SCAN gives it over 0.3 eV at its one k-point. The others are averaged in, and the mean is unsound if they are the majority.", "By our own rule, a cell is partly crystallised if its cations' strongest Bragg peak is over half a perfect crystal's. Glassy ones have 0.15 to 0.4 of it, and some lie between.", "The hybrid's gaps of these glasses can miss those of real films by about 2 eV either way. Silica's is 9.9 eV against a measured 8.9 (Afanas'ev and Stesmans, 2000).", "The quick quench leaves defects in some films, such as molecules of water, or silicon with under four anions."], "percent_of_stacks_with_a_gap": 93.75, "channel_gap_ev": 1.373, "values": {"electron_barrier_ev": -0.488, "hole_barrier_ev": 3.404, "insulator_gap_ev": 4.289, "density_g_cm3": 5.039, "optical_permittivity": 3.616}, "standard_errors_of_sampling": {"electron_barrier_ev": 0.108, "hole_barrier_ev": 0.123, "insulator_gap_ev": 0.096, "density_g_cm3": 0.043, "optical_permittivity": 0.036}, "standard_deviation_between_stacks_ev": 0.415, "with_the_glass_edges_from": {"r2scan": {"electron_barrier_ev": -1.152, "hole_barrier_ev": 2.242}, "hse06": {"electron_barrier_ev": -0.809, "hole_barrier_ev": 2.988}, "dielectric_dependent_pbe0_at_rest": {"electron_barrier_ev": -0.39, "hole_barrier_ev": 3.535}}, "partly_crystallised_but_counted_with_the_rest": {"stacks": "0 of 16", "cells_of_the_glass": "0 of 6"}, "estimate_for_four_sheets": {"how": "No such stack was calculated. Four free sheets' edges are placed by the potentials at their outermost sheet's atoms, in the monolayer's line-up. They are from a 6×6 k-mesh, which can widen the gap by about 0.1 eV.", "electron_barrier_ev": -0.468, "hole_barrier_ev": 3.397, "channel_gap_ev": 1.36}, "definitions": "The barrier for holes is the channel's valence edge less the insulator's, and that for electrons is the insulator's conduction edge less the channel's. By our own rule, the glass's valence edge passes over one filled level for every 20 anions, which in oxides usually puts it 0.2 to 0.7 eV under the highest, and with nitrogen can put it further. Its conduction edge passes over up to as many empty levels that are spread over fewer than ten atoms.", "run_times": ["r²SCAN and HSE06 on the channel in our DFT code, 2 runs (3 to 12 atoms): 17 to 235 s each on 16 vCPUs (AMD EPYC, Intel Xeon).", "melt, quench and vibrations of the glass with PET-MAD, 6 runs (124 atoms): 2,705 to 3,780 s each on 4 vCPUs (AMD EPYC).", "r²SCAN relaxation of the glass in our DFT code, 6 runs (124 atoms): 162 to 2,187 s each on 16 vCPUs (AMD EPYC, Intel Xeon).", "levels of the glass in our DFT code, once with HSE06 and twice with dielectric-dependent PBE0, 6 runs (124 atoms): 413 to 1,172 s each on 16 vCPUs (AMD EPYC, Intel Xeon).", "melt and quench of the film with PET-MAD, 16 runs (182 atoms): 3,112 to 6,368 s each on 4 vCPUs (AMD EPYC).", "relaxation of the sheet on the film with PET-MAD and D3, 16 runs (218 atoms): 325 to 1,156 s each on 4 vCPUs (AMD EPYC, Intel Xeon).", "r²SCAN+rVV10 relaxation of the stack in our DFT code, 16 runs (218 atoms): 138 to 274 s each on 16 vCPUs (AMD EPYC, Intel Xeon)."]}